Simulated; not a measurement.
{"formula": "U2Co2Sn", "space_group": "P4/mbm", "property": "electric field gradients and quadrupole couplings", "method": {"name": "r²SCAN", "program": "dft", "known_error": "In our tests on 74 crystals, none a known magnet or with a U, 83 quadrupole couplings lay typically 10% from the measured ones, but small ones can be far off, and in four salts with nearly degenerate d orbitals Fe's Mössbauer splittings were mostly 1.6 to 3 times too large."}, "notes": ["The gradients are for atoms at rest. Vzz is the tensor's principal value of largest size. A coupling is the size of eQVzz/h, for the isotope's tabulated quadrupole moment Q (Stone, IAEA, INDC(NDS)-0833, 2021).", "Spin–orbit coupling is left out, which can move the gradients at and beside U and Sn. In our tests it moved some heavy elements' by next to nothing, and Bi's in Bi₂Se₃ by over half.", "The gradients are those of the magnetic state, whose order, uneven filling of the orbitals or slight distortion can give a site a gradient or an asymmetry that the structure's symmetry forbids. Where it makes a site's atoms differ, the largest is given. An NQR line leaves out the hyperfine field of that order, which would split it.", "The remaining notes are on the crystal's structure and ground state.", "r²SCAN puts the magnetic metals Cr, Fe and Co too low in energy beside many of their compounds, so one that has been made can seem unstable, most of all where that element is among its competing phases.", "A partly filled 5f shell has several states in r²SCAN, and a calculation can end in one that is up to 0.1 eV per atom above the lowest, with another gap and another ranking of the magnetic orders. In our tests, r²SCAN's volumes for metals with moments on uranium ran from 4% too small to 7% too large.", "DFT can miss strong correlation in the 5f bands of uranium, so the real states at the Fermi level may be quite different.", "r²SCAN can give a metal moments that are too large, or that the real one lacks, and can choose the wrong order."], "caution": "Some of these results are doubtful; see the notes after them.", "values": {"sites": {"U": {"Vzz_1e21_V_per_m2": null}, "Co": {"Vzz_1e21_V_per_m2": -5.17, "asymmetry": 1.0, "isotope": "59Co", "quadrupole_coupling_size_MHz": 52.5, "highest_NQR_line_MHz": 10.0}, "Sn": {"Vzz_1e21_V_per_m2": 9.01, "asymmetry": 0.0}}}, "structure": {"cell": {"a": 7.268, "c": 3.54}, "sites": [["U", "4g", 0.1642, 0.6642, 0], ["Co", "4h", 0.3625, 0.8625, 0.5], ["Sn", "2b", 0, 0, 0.5]], "relaxed_in": "r²SCAN", "starting_structure": "a calculated one from the Materials Project"}, "ground_state": {"method": "r²SCAN", "program": "dft", "energy_above_hull_meV_per_atom": 32, "magnetic_order": "ferrimagnetic"}, "notes_on_the_results": {"notes": ["In 10²¹ V/m², Vzz comes out as +14.2 (asymmetry 0.03) at U. That isn't given as a value, since the f shell may be partly filled, and this calculation can't be relied on for which of its orbitals are filled.", "By Löwdin's projections, Co's d orbitals hold 7.82 electrons, and dxy + dx²−y² − (dxz + dyz)/2 − dz² is −0.08, with z along the axis of Vzz. These counts move charge from anions to cations, so they compare only between sites with like neighbours, and to about 0.03 electron. A positive imbalance makes Vzz more positive, but uneven p orbitals, which aren't counted, often outweigh it.", "At Sn, a coarser mesh of k-points may change the gradient by up to a quarter, or by 0.04 × 10²¹ V/m² where it is small.", "Where the asymmetry is near 1, Vzz's sign and axis say little.", "The remaining notes are on the crystal's structure and ground state.", "The ground state's moments on uranium are the spins alone, without the orbital moments that spin–orbit coupling brings. The real moments on uranium, and their order, may be quite different, and in many such metals they vanish."]}, "run_times": {"this_property": ["r²SCAN single point with electric field gradients, 2 runs (10 atoms, spin-polarised): 89 s (1,000 k-points) and 3.0 min (2,048 k-points) on 16 vCPUs (AMD EPYC).", "r²SCAN single point (10 atoms, 448 k-points, spin-polarised): 2.8 min on 4 vCPUs (AMD EPYC).", "Together these used 82 vCPU-minutes."]}}